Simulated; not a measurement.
{"formula": "Cs2SnI2Cl4", "space_group": "I4/mmm", "property": "effective masses", "method": {"name": "r²SCAN+rVV10 without spin–orbit coupling or phonons, as the bare bands' conductivity masses, averaged over each edge's carriers at 300 K", "program": "The DFT code and BoltzTraP2 26.3.1", "known_error": "In our tests against HSE06 with spin–orbit coupling, r²SCAN's mean masses were 8% off for the electrons of 12 semiconductors and 13% off for the holes of nine, which were mostly too light."}, "notes": ["A carrier's mass is the harmonic mean over directions.", "The distance to the next band is the least at one k-point, among the states within 0.1 eV of the edge.", "Spin–orbit coupling on its heavy atoms can change the masses markedly.", "Spin–orbit coupling splits a degenerate valence top, and can make the holes' density-of-states mass lighter.", "The remaining notes are on the crystal's structure and ground state.", "The gap of a halide in r²SCAN+rVV10 is typically 25 to 35% too narrow, by our tests.", "With spin–orbit coupling a gap in r²SCAN+rVV10 is usually too narrow, so it needn't be nearer the real one than the gap without."], "values": {"electron_mass_mₑ": 0.42, "electron_masses_by_direction_mₑ": {"in the ab plane": 0.58, "along c": 0.28}, "electron_density_of_states_mass_mₑ": 0.44, "effective_density_of_conduction_states_at_300_K_per_cm3": 7.2e+18, "conduction_bottom_at": "Γ", "distance_to_the_next_conduction_band_eV": 3.79, "hole_mass_mₑ": 1.5, "hole_masses_by_direction_mₑ": {"in the ab plane": 2.1, "along c": 0.92}, "hole_density_of_states_mass_mₑ": 3.0, "effective_density_of_valence_states_at_300_K_per_cm3": 1.3e+20, "valence_top_at": "Γ", "distance_to_the_next_valence_band_eV": 0.0}, "structure": {"cell": {"a": 7.911, "c": 10}, "sites": [["Cs", "4d", 0, 0.5, 0.25], ["Sn", "2a", 0, 0, 0], ["I", "4e", 0, 0, 0.2818], ["Cl", "8h", 0.2212, 0.2212, 0]], "relaxed_in": "r²SCAN+rVV10", "starting_structure": "a calculated one, made by putting other elements into a structure from the Materials Project or the Crystallography Open Database and relaxing it with the learned potential PET-OMat"}, "ground_state": {"method": "r²SCAN+rVV10", "program": "dft", "energy_above_hull_meV_per_atom": 19, "magnetic_order": "none"}, "notes_on_the_results": {"notes": ["Two bands meet at the valence top, to within 5 meV."]}, "run_times": {"this_property": ["r²SCAN+rVV10 single point with band energies (9 atoms, 3×3×3 k-mesh, bands at 27 k-points): 9 s on 4 vCPUs (AMD EPYC).", "r²SCAN+rVV10 single point with band energies, 5 runs (9 atoms, 3×3×3 k-mesh): from 4 s (bands at 61 k-points) to 25 s (bands at 260 k-points) on 16 vCPUs, summing to 69 s.", "BoltzTraP2, band interpolation and Boltzmann transport (9 atoms, 5 bands, 465 irreducible k-points): 15 s on 4 vCPUs (Intel Xeon).", "Together these used 20 vCPU-minutes."]}}